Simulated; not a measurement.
{"material": "Si₀.₀₉₃₇₅Ge₀.₉₀₆₂₅/Si₀.₉₃₇₅Sn₀.₀₆₂₅ on Si(110)", "family": "junctions of silicon, germanium and tin", "design": {"substrate": "Si", "face": "110", "first": "Si0.09375Ge0.90625", "second": "Si0.9375Sn0.0625"}, "junction": "Si₀.₀₉₃₇₅Ge₀.₉₀₆₂₅/Si₀.₉₃₇₅Sn₀.₀₆₂₅ on Si(110)", "substrate": "Si", "face": "110", "method": "VASP. Each layer is strained to the substrate's lattice and relaxed in r²SCAN+rVV10. Its band edges are HSE06's, plus the shift that spin–orbit coupling gives the valence edge in r²SCAN. A superlattice of the two, relaxed in r²SCAN, lines them up. An alloy's conduction edge is the centre of its lowest unfolded valley. Its valence edge comes from the centre of its cell's three top levels, split again by the standard three-band formula, with its parents' calculated splitting under this strain and the cell's own strength of spin–orbit coupling.", "check_against_measurements": {"summary": "Against 19 measured junctions on (001), the barrier for holes missed by 0.10 eV on average, which passed narrowly. Most were measured by only one laboratory each, 17 have pure silicon as one side, and only three differ in tin, by up to 10%. The four barriers for electrons all join silicon to alloys with at most 35% germanium, so those in germanium-rich or tin alloys are unchecked, as are junctions of germanium with its tin alloys, the (110) face and the gaps.", "properties": {"barrier for holes": {"bar": "met", "least_change_taken_as_resolved": "0.2 eV"}, "barrier for electrons": {"bar": "missed, with only four measured junctions against the six needed, though those were 0.05 eV off on average", "least_change_taken_as_resolved": "0.2 eV"}}}, "limits": "The atoms are at rest and the interfaces abrupt. Each layer is taken as coherent and uniform, whether or not it could be grown so. This method's gaps are mostly too small, by up to about 0.3 eV in cubic III–V compounds, 0.5 in cubic II–VI ones and 0.9 in ZnO, so it can close a narrow gap that is really open. Against the centre of the top levels in cells of 256 atoms, in r²SCAN without spin–orbit coupling, an alloy's valence edge was mostly within 0.04 eV, but up to 0.12 too low in alloys of very unlike anions, whose highest, partly localised level lay up to 0.18 above it. The small cell also mixes the valleys, so the conduction edge can lie 0.3 eV above the cell's lowest level, and is then uncertain by about 0.1.", "definition": "A barrier is the step in energy that a carrier meets in passing from the first layer into the second, as the mean of the superlattice's two interfaces. For electrons it is the second layer's conduction edge less the first's, and for holes the first layer's valence edge less the second's.", "barriers_eV": {"HSE06": {"electrons": -0.192, "holes": 0.661}, "HSE06 with spin–orbit coupling": {"electrons": -0.192, "holes": 0.707}}, "alignment_as_calculated": "of type II, with electrons in the second layer and holes in the first, whose edges lie 0.07 eV apart (within the method's error of touching), though its smaller barrier is near enough to zero for the method's error to change the type", "first_layer": {"material": "Si0.09375Ge0.90625", "cell": "one special quasirandom structure of 32 atoms", "unstrained_a_by_Vegards_law_A": 5.63, "mean_strain_in_plane_percent": -3.52, "strain_along_growth_axis_percent": 1.82, "mean_tensile_stress_in_plane_GPa": -6.8, "mean_bond_lengths_A": {"Ge–Ge": 2.404, "Si–Ge": 2.364, "Si–Si": 2.351}, "band_gap_eV": {"HSE06": 0.337, "HSE06 with spin–orbit coupling": 0.263}, "HSE06_valleys_above_conduction_edge_eV": {"X": [0.66, 0.68, 0.0], "Δ": [0.52, 0.52, 0.04], "L": [0.93, 0.92, 0.21, 0.21], "Γ": [0.99]}, "splitting_of_top_two_valence_bands_from_its_parents_under_this_strain_eV": 0.161, "small_cells_own_highest_level_above_the_valence_edge_eV": 0.007, "structure_before_relaxing": {"cell_A": [[7.682, 0.0, 0.0], [0.0, 10.864, 0.0], [0.0, 0.0, 8.135]], "symbols": ["Si", "Si", "Ge", "Ge", "Ge", "Ge", "Si", "Ge", "Ge", "Ge", "Ge", "Ge", "Ge", "Ge", "Ge", "Ge", "Ge", "Ge", "Ge", "Ge", "Ge", "Ge", "Ge", "Ge", "Ge", "Ge", "Ge", "Ge", "Ge", "Ge", "Ge", "Ge"], "positions_A": [[0.0, 0.0, 1.017], [0.0, 1.358, 3.051], [1.92, 2.716, 3.051], [1.92, 4.074, 1.017], [0.0, 0.0, 5.084], [0.0, 1.358, 7.118], [1.92, 2.716, 7.118], [1.92, 4.074, 5.084], [0.0, 5.432, 1.017], [0.0, 6.79, 3.051], [1.92, 8.148, 3.051], [1.92, 9.506, 1.017], [0.0, 5.432, 5.084], [0.0, 6.79, 7.118], [1.92, 8.148, 7.118], [1.92, 9.506, 5.084], [3.841, 0.0, 1.017], [3.841, 1.358, 3.051], [5.762, 2.716, 3.051], [5.762, 4.074, 1.017], [3.841, 0.0, 5.084], [3.841, 1.358, 7.118], [5.762, 2.716, 7.118], [5.762, 4.074, 5.084], [3.841, 5.432, 1.017], [3.841, 6.79, 3.051], [5.762, 8.148, 3.051], [5.762, 9.506, 1.017], [3.841, 5.432, 5.084], [3.841, 6.79, 7.118], [5.762, 8.148, 7.118], [5.762, 9.506, 5.084]]}, "structure_after_relaxing": {"cell_A": [[7.682, 0.0, 0.0], [0.0, 10.864, 0.0], [0.0, 0.0, 8.107]], "symbols": ["Si", "Si", "Ge", "Ge", "Ge", "Ge", "Si", "Ge", "Ge", "Ge", "Ge", "Ge", "Ge", "Ge", "Ge", "Ge", "Ge", "Ge", "Ge", "Ge", "Ge", "Ge", "Ge", "Ge", "Ge", "Ge", "Ge", "Ge", "Ge", "Ge", "Ge", "Ge"], "positions_A": [[0.004, 0.046, 1.037], [0.002, 1.32, 3.014], [1.891, 2.713, 3.035], [1.918, 4.022, 0.987], [0.003, 0.054, 5.042], [0.024, 1.332, 7.122], [1.913, 2.726, 7.097], [1.913, 4.015, 5.092], [0.006, 5.448, 1.009], [0.005, 6.761, 3.04], [1.918, 8.177, 3.037], [1.89, 9.512, 1.018], [0.006, 5.448, 5.071], [-0.001, 6.768, 7.094], [1.912, 8.184, 7.098], [1.914, 9.491, 5.064], [3.838, 0.028, 1.01], [3.84, 1.337, 3.04], [5.792, 2.71, 3.035], [5.764, 4.047, 1.017], [3.838, 0.028, 5.071], [3.816, 1.358, 7.094], [5.767, 2.732, 7.097], [5.77, 4.04, 5.062], [3.835, 5.443, 1.012], [3.836, 6.766, 3.037], [5.764, 8.174, 3.037], [5.792, 9.518, 1.016], [3.836, 5.44, 5.068], [3.841, 6.777, 7.097], [5.77, 8.185, 7.098], [5.768, 9.496, 5.066]]}}, "second_layer": {"material": "Si0.9375Sn0.0625", "cell": "one special quasirandom structure of 32 atoms", "unstrained_a_by_Vegards_law_A": 5.5, "mean_strain_in_plane_percent": -1.24, "strain_along_growth_axis_percent": 0.61, "mean_tensile_stress_in_plane_GPa": -2.6, "mean_bond_lengths_A": {"Si–Si": 2.348, "Si–Sn": 2.511}, "band_gap_eV": {"HSE06": 0.806, "HSE06 with spin–orbit coupling": 0.778}, "HSE06_valleys_above_conduction_edge_eV": {"Δ": [0.15, 0.16, 0.0], "X": [0.29, 0.25, 0.02], "L": [1.24, 1.25, 1.03, 1.02], "Γ": [2.06]}, "splitting_of_top_two_valence_bands_from_its_parents_under_this_strain_eV": 0.067, "small_cells_own_highest_level_above_the_valence_edge_eV": 0.018, "structure_before_relaxing": {"cell_A": [[7.682, 0.0, 0.0], [0.0, 10.864, 0.0], [0.0, 0.0, 7.836]], "symbols": ["Si", "Si", "Si", "Si", "Si", "Si", "Si", "Si", "Si", "Si", "Si", "Si", "Si", "Sn", "Si", "Si", "Si", "Si", "Si", "Si", "Si", "Si", "Si", "Si", "Si", "Si", "Si", "Si", "Si", "Si", "Si", "Sn"], "positions_A": [[0.0, 0.0, 0.98], [0.0, 1.358, 2.939], [1.92, 2.716, 2.939], [1.92, 4.074, 0.98], [0.0, 0.0, 4.898], [0.0, 1.358, 6.857], [1.92, 2.716, 6.857], [1.92, 4.074, 4.898], [0.0, 5.432, 0.98], [0.0, 6.79, 2.939], [1.92, 8.148, 2.939], [1.92, 9.506, 0.98], [0.0, 5.432, 4.898], [0.0, 6.79, 6.857], [1.92, 8.148, 6.857], [1.92, 9.506, 4.898], [3.841, 0.0, 0.98], [3.841, 1.358, 2.939], [5.762, 2.716, 2.939], [5.762, 4.074, 0.98], [3.841, 0.0, 4.898], [3.841, 1.358, 6.857], [5.762, 2.716, 6.857], [5.762, 4.074, 4.898], [3.841, 5.432, 0.98], [3.841, 6.79, 2.939], [5.762, 8.148, 2.939], [5.762, 9.506, 0.98], [3.841, 5.432, 4.898], [3.841, 6.79, 6.857], [5.762, 8.148, 6.857], [5.762, 9.506, 4.898]]}, "structure_after_relaxing": {"cell_A": [[7.682, 0.0, 0.0], [0.0, 10.864, 0.0], [0.0, 0.0, 7.826]], "symbols": ["Si", "Si", "Si", "Si", "Si", "Si", "Si", "Si", "Si", "Si", "Si", "Si", "Si", "Sn", "Si", "Si", "Si", "Si", "Si", "Si", "Si", "Si", "Si", "Si", "Si", "Si", "Si", "Si", "Si", "Si", "Si", "Sn"], "positions_A": [[0.004, 0.007, 0.979], [0.019, 1.378, 2.918], [1.941, 2.722, 2.917], [1.938, 4.035, 0.995], [0.114, 0.104, 4.892], [0.019, 1.379, 6.866], [1.92, 2.749, 6.864], [1.939, 4.044, 4.871], [0.016, 5.311, 1.092], [0.023, 6.752, 2.911], [1.927, 8.156, 2.93], [1.939, 9.529, 0.995], [-0.002, 5.343, 4.772], [0.021, 6.753, 6.862], [2.033, 8.261, 6.845], [1.943, 9.535, 4.87], [3.838, 0.034, 1.001], [3.825, 1.377, 2.92], [5.743, 2.696, 2.935], [5.739, 4.038, 0.996], [3.733, 0.133, 4.878], [3.824, 1.383, 6.868], [5.763, 2.723, 6.846], [5.741, 4.041, 4.871], [3.817, 5.412, 0.98], [3.822, 6.754, 2.915], [5.762, 8.05, 2.817], [5.742, 9.528, 1.006], [3.84, 5.441, 4.889], [3.812, 6.76, 6.868], [5.64, 8.155, 6.975], [5.748, 9.514, 4.872]]}}, "superlattice_before_relaxing": {"cell_A": [[7.682, 0.0, 0.0], [0.0, 10.864, 0.0], [0.0, 0.0, 31.866]], "symbols": ["Si", "Si", "Ge", "Ge", "Ge", "Ge", "Si", "Ge", "Ge", "Ge", "Ge", "Ge", "Ge", "Ge", "Ge", "Ge", "Ge", "Ge", "Ge", "Ge", "Ge", "Ge", "Ge", "Ge", "Ge", "Ge", "Ge", "Ge", "Ge", "Ge", "Ge", "Ge", "Si", "Si", "Ge", "Ge", "Ge", "Ge", "Si", "Ge", "Ge", "Ge", "Ge", "Ge", "Ge", "Ge", "Ge", "Ge", "Ge", "Ge", "Ge", "Ge", "Ge", "Ge", "Ge", "Ge", "Ge", "Ge", "Ge", "Ge", "Ge", "Ge", "Ge", "Ge", "Si", "Si", "Si", "Si", "Si", "Si", "Si", "Si", "Si", "Si", "Si", "Si", "Si", "Sn", "Si", "Si", "Si", "Si", "Si", "Si", "Si", "Si", "Si", "Si", "Si", "Si", "Si", "Si", "Si", "Si", "Si", "Sn", "Si", "Si", "Si", "Si", "Si", "Si", "Si", "Si", "Si", "Si", "Si", "Si", "Si", "Sn", "Si", "Si", "Si", "Si", "Si", "Si", "Si", "Si", "Si", "Si", "Si", "Si", "Si", "Si", "Si", "Si", "Si", "Sn"], "positions_A": [[0.004, 0.046, 1.037], [0.002, 1.32, 3.014], [1.891, 2.713, 3.035], [1.918, 4.022, 0.987], [0.003, 0.054, 5.042], [0.024, 1.332, 7.122], [1.913, 2.726, 7.097], [1.913, 4.015, 5.092], [0.006, 5.448, 1.009], [0.005, 6.761, 3.04], [1.918, 8.177, 3.037], [1.89, 9.512, 1.018], [0.006, 5.448, 5.071], [7.682, 6.768, 7.094], [1.912, 8.184, 7.098], [1.914, 9.491, 5.064], [3.838, 0.028, 1.01], [3.84, 1.337, 3.04], [5.792, 2.71, 3.035], [5.764, 4.047, 1.017], [3.838, 0.028, 5.071], [3.816, 1.358, 7.094], [5.767, 2.732, 7.097], [5.77, 4.04, 5.062], [3.835, 5.443, 1.012], [3.836, 6.766, 3.037], [5.764, 8.174, 3.037], [5.792, 9.518, 1.016], [3.836, 5.44, 5.068], [3.841, 6.777, 7.097], [5.77, 8.185, 7.098], [5.768, 9.496, 5.066], [0.004, 0.046, 9.144], [0.002, 1.32, 11.121], [1.891, 2.713, 11.142], [1.918, 4.022, 9.094], [0.003, 0.054, 13.15], [0.024, 1.332, 15.229], [1.913, 2.726, 15.204], [1.913, 4.015, 13.199], [0.006, 5.448, 9.117], [0.005, 6.761, 11.147], [1.918, 8.177, 11.144], [1.89, 9.512, 9.126], [0.006, 5.448, 13.178], [7.682, 6.768, 15.201], [1.912, 8.184, 15.206], [1.914, 9.491, 13.171], [3.838, 0.028, 9.117], [3.84, 1.337, 11.147], [5.792, 2.71, 11.142], [5.764, 4.047, 9.124], [3.838, 0.028, 13.178], [3.816, 1.358, 15.201], [5.767, 2.732, 15.205], [5.77, 4.04, 13.17], [3.835, 5.443, 9.119], [3.836, 6.766, 11.145], [5.764, 8.174, 11.144], [5.792, 9.518, 9.123], [3.836, 5.44, 13.176], [3.841, 6.777, 15.204], [5.77, 8.185, 15.206], [5.768, 9.496, 13.174], [0.004, 0.007, 17.194], [0.019, 1.378, 19.133], [1.941, 2.722, 19.131], [1.938, 4.035, 17.21], [0.114, 0.104, 21.107], [0.019, 1.379, 23.08], [1.92, 2.749, 23.078], [1.939, 4.044, 21.085], [0.016, 5.311, 17.307], [0.023, 6.752, 19.125], [1.927, 8.156, 19.144], [1.939, 9.529, 17.209], [7.68, 5.343, 20.986], [0.021, 6.753, 23.077], [2.033, 8.261, 23.06], [1.943, 9.535, 21.084], [3.838, 0.034, 17.215], [3.825, 1.377, 19.134], [5.743, 2.696, 19.149], [5.739, 4.038, 17.21], [3.733, 0.133, 21.093], [3.824, 1.383, 23.083], [5.763, 2.723, 23.061], [5.741, 4.041, 21.086], [3.817, 5.412, 17.195], [3.822, 6.754, 19.129], [5.762, 8.05, 19.032], [5.742, 9.528, 17.22], [3.84, 5.441, 21.103], [3.812, 6.76, 23.082], [5.64, 8.155, 23.189], [5.748, 9.514, 21.086], [0.004, 0.007, 25.02], [0.019, 1.378, 26.959], [1.941, 2.722, 26.957], [1.938, 4.035, 25.036], [0.114, 0.104, 28.932], [0.019, 1.379, 30.906], [1.92, 2.749, 30.904], [1.939, 4.044, 28.911], [0.016, 5.311, 25.132], [0.023, 6.752, 26.951], [1.927, 8.156, 26.97], [1.939, 9.529, 25.035], [7.68, 5.343, 28.812], [0.021, 6.753, 30.903], [2.033, 8.261, 30.886], [1.943, 9.535, 28.91], [3.838, 0.034, 25.041], [3.825, 1.377, 26.96], [5.743, 2.696, 26.975], [5.739, 4.038, 25.036], [3.733, 0.133, 28.919], [3.824, 1.383, 30.909], [5.763, 2.723, 30.887], [5.741, 4.041, 28.912], [3.817, 5.412, 25.02], [3.822, 6.754, 26.955], [5.762, 8.05, 26.857], [5.742, 9.528, 25.046], [3.84, 5.441, 28.929], [3.812, 6.76, 30.908], [5.64, 8.155, 31.015], [5.748, 9.514, 28.912]]}, "superlattice_after_relaxing": {"cell_A": [[7.682, 0.0, 0.0], [0.0, 10.864, 0.0], [0.0, 0.0, 31.866]], "symbols": ["Si", "Si", "Ge", "Ge", "Ge", "Ge", "Si", "Ge", "Ge", "Ge", "Ge", "Ge", "Ge", "Ge", "Ge", "Ge", "Ge", "Ge", "Ge", "Ge", "Ge", "Ge", "Ge", "Ge", "Ge", "Ge", "Ge", "Ge", "Ge", "Ge", "Ge", "Ge", "Si", "Si", "Ge", "Ge", "Ge", "Ge", "Si", "Ge", "Ge", "Ge", "Ge", "Ge", "Ge", "Ge", "Ge", "Ge", "Ge", "Ge", "Ge", "Ge", "Ge", "Ge", "Ge", "Ge", "Ge", "Ge", "Ge", "Ge", "Ge", "Ge", "Ge", "Ge", "Si", "Si", "Si", "Si", "Si", "Si", "Si", "Si", "Si", "Si", "Si", "Si", "Si", "Sn", "Si", "Si", "Si", "Si", "Si", "Si", "Si", "Si", "Si", "Si", "Si", "Si", "Si", "Si", "Si", "Si", "Si", "Sn", "Si", "Si", "Si", "Si", "Si", "Si", "Si", "Si", "Si", "Si", "Si", "Si", "Si", "Sn", "Si", "Si", "Si", "Si", "Si", "Si", "Si", "Si", "Si", "Si", "Si", "Si", "Si", "Si", "Si", "Si", "Si", "Sn"], "positions_A": [[0.001, 0.066, 0.982], [-0.006, 1.305, 2.996], [1.899, 2.68, 3.073], [1.938, 3.989, 1.04], [0.0, 0.049, 5.039], [0.025, 1.328, 7.126], [1.913, 2.723, 7.116], [1.909, 4.012, 5.11], [0.005, 5.356, 1.14], [-0.002, 6.768, 3.085], [1.92, 8.185, 3.0], [1.913, 9.54, 0.968], [0.008, 5.457, 5.112], [7.682, 6.758, 7.139], [1.91, 8.178, 7.108], [1.907, 9.475, 5.057], [3.838, 0.099, 0.982], [3.844, 1.316, 3.07], [5.779, 2.7, 3.028], [5.736, 3.997, 0.972], [3.837, 0.003, 5.095], [3.813, 1.352, 7.111], [5.766, 2.73, 7.101], [5.773, 4.041, 5.058], [3.823, 5.452, 0.982], [3.84, 6.766, 3.022], [5.759, 8.191, 3.065], [5.766, 9.541, 1.045], [3.833, 5.44, 5.064], [3.839, 6.767, 7.106], [5.77, 8.173, 7.129], [5.772, 9.484, 5.104], [0.004, 0.043, 9.154], [0.003, 1.31, 11.136], [1.89, 2.706, 11.169], [1.919, 4.01, 9.119], [0.002, 0.052, 13.171], [0.021, 1.326, 15.257], [1.923, 2.717, 15.244], [1.915, 4.0, 13.23], [0.007, 5.434, 9.152], [0.007, 6.751, 11.178], [1.917, 8.176, 11.175], [1.89, 9.506, 9.144], [0.007, 5.44, 13.21], [7.677, 6.756, 15.235], [1.918, 8.18, 15.267], [1.914, 9.482, 13.216], [3.837, 0.026, 9.142], [3.839, 1.329, 11.18], [5.792, 2.702, 11.173], [5.762, 4.035, 9.144], [3.84, 0.025, 13.218], [3.822, 1.324, 15.271], [5.762, 2.743, 15.278], [5.768, 4.025, 13.213], [3.833, 5.437, 9.136], [3.834, 6.757, 11.168], [5.765, 8.165, 11.159], [5.792, 9.514, 9.144], [3.835, 5.433, 13.206], [3.847, 6.754, 15.251], [5.765, 8.194, 15.217], [5.768, 9.488, 13.182], [0.006, -0.014, 17.249], [0.025, 1.393, 19.146], [1.932, 2.748, 19.095], [1.92, 4.062, 17.159], [0.117, 0.109, 21.107], [0.018, 1.383, 23.076], [1.92, 2.752, 23.06], [1.943, 4.045, 21.065], [0.017, 5.403, 17.181], [0.031, 6.751, 19.083], [1.925, 8.148, 19.173], [1.919, 9.505, 17.254], [7.68, 5.333, 20.942], [0.021, 6.763, 23.028], [2.036, 8.268, 23.049], [1.95, 9.549, 21.086], [3.838, -0.03, 17.24], [3.821, 1.394, 19.102], [5.754, 2.706, 19.149], [5.765, 4.09, 17.248], [3.732, 0.157, 21.068], [3.826, 1.391, 23.065], [5.765, 2.727, 23.053], [5.74, 4.04, 21.084], [3.827, 5.4, 17.218], [3.817, 6.751, 19.136], [5.763, 8.032, 19.0], [5.766, 9.509, 17.194], [3.843, 5.441, 21.103], [3.814, 6.768, 23.071], [5.64, 8.169, 23.158], [5.743, 9.527, 21.044], [0.004, 0.012, 25.011], [0.018, 1.386, 26.945], [1.94, 2.729, 26.934], [1.936, 4.045, 25.013], [0.116, 0.104, 28.913], [0.021, 1.386, 30.878], [1.911, 2.758, 30.866], [1.937, 4.059, 28.883], [0.016, 5.327, 25.097], [0.021, 6.764, 26.923], [1.927, 8.16, 26.942], [1.939, 9.535, 25.018], [7.68, 5.35, 28.782], [0.027, 6.757, 30.878], [2.027, 8.262, 30.828], [1.943, 9.543, 28.87], [3.838, 0.038, 25.016], [3.826, 1.386, 26.928], [5.744, 2.704, 26.946], [5.742, 4.049, 25.015], [3.731, 0.137, 28.881], [3.818, 1.421, 30.841], [5.769, 2.714, 30.814], [5.743, 4.055, 28.871], [3.818, 5.419, 25.003], [3.823, 6.763, 26.932], [5.76, 8.062, 26.846], [5.744, 9.533, 25.026], [3.841, 5.449, 28.901], [3.808, 6.783, 30.864], [5.647, 8.145, 31.016], [5.747, 9.52, 28.915]]}, "run_times": ["r²SCAN+rVV10 relaxation of a strained layer in VASP, 2 runs (32 atoms): 843 to 1,395 s each on 16 vCPUs (Intel Xeon).", "r²SCAN and HSE06 levels of a strained layer in VASP, 2 runs (32 atoms): 399 to 2,746 s each on 16 vCPUs (AMD EPYC, Intel Xeon).", "r²SCAN levels of a strained layer, without and with spin–orbit coupling, in VASP, 2 runs (32 atoms): 296 to 1,267 s each on 16 vCPUs (AMD EPYC, Intel Xeon).", "r²SCAN relaxation of the superlattice in VASP (128 atoms): 4,046 s on 60 vCPUs (AMD EPYC)."]}